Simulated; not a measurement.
{"subject": "Diffusion of one Sb adatom on Si(100)-(2×1), with one H on each dimer atom", "series": ["Adatoms on Si(100)-(2×1), with one H on each dimer atom, in which the adatom changes"], "substrate": "The cell has H₂₄Si₅₆ and one adatom, in 10.87 × 10.87 Å at 90°, and is 25.8 Å high. The slab was cut from the bulk crystal, with 7 atomic layers and an H-capped back. The lowest 2 layers and their H are held. Its lattice constants are r²SCAN+rVV10's. This is the flat monohydride, whereas a wafer that was last cleaned in HF is rougher and richer in H. The clean slab was relaxed in each semilocal method, also from one random shake, which found nothing lower by over 0.02 eV.", "method": {"r²SCAN+rVV10": "Plane-wave PAW in the DFT code, with a cutoff of 510 eV (the middle of a smooth one), 2 × 2 k-points shifted off Γ, Gaussian smearing of 0.01 eV extrapolated to zero, and a dipole correction. Spin is collinear, with a free moment. Each site and saddle is converged to 0.03 eV/Å on DFT's own forces, and each saddle's DFT curvature along its path is negative or nearly zero, unless a doubt says otherwise. Forces had an SCF tolerance of 1e-6 eV an atom, which is looser than the default. Each energy had the default, and the program's search for lower electronic states.", "rev-vdW-DF2": "Converged in the same way in the same cell, with a cutoff of 510 eV. Its points began at r²SCAN+rVV10's, and it had no search of its own for other sites or paths.", "PBEsol": "Converged in the same way in the same cell, with a cutoff of 510 eV. Its points began at r²SCAN+rVV10's, and it had no search of its own for other sites or paths.", "HSE06+D3(BJ)": "Single points on r²SCAN+rVV10's structures, at 510 eV, with the search for lower electronic states. D3 has its published weights, under which its coefficients can jump along a path, so the barriers are HSE06's without it. Only each route's highest saddle was repeated.", "search": "The learned potential PET-MAD-S v1.6.0 and then PET-OMat-S v1.0.0, corrected to this case's 151 r²SCAN+rVV10 points, proposed the structures. From 15 unlike places it found 18 sites and traced 107 paths between sites. Exchange with the surface's atoms isn't covered. Every energy here is DFT's, but which sites a saddle joins, and the stability of each point in other directions, rest on that corrected potential. Two uncorrected potentials also relaxed starts on and between the surface's caps. DFT tried 1 proposal of theirs, which gave no site under the lowest until then. One more round let routes stop at minima beneath the surface that lie above the lowest site, and gave no clearly lower route on the corrected potential.", "left_out": "The energies have no zero-point or thermal part, and no spin–orbit coupling. The cell is neutral, and the surface has no defects but those named."}, "known_errors": ["Against 87 measured barriers on flat faces, mostly of metals, r²SCAN+rVV10's median error is 26% (0.08 eV), more often too high than too low, which misses our mark of 20%. Between cases that share an adatom or a substrate and differ by over 0.1 eV, it has the right order in 169 of 186 pairs, with a mean error of 47% of the mean difference. The measurements have errors too, and those of different laboratories sometimes differ severalfold. Only 9 of them aren't on metals (Ge(001), Si(001), TiO2(110), graphene), and there the median error is 31% (0.09 eV), or 26% in PBEsol.", "Against 26 measured adsorption energies of metal atoms, nearly all on metals, r²SCAN+rVV10's median error is 26% (0.53 eV; always guessing the measured median gives 15%), and it binds too strongly in 21. That misses our mark of 10%.", "A harder search from other starts, begun on another potential, was made for 19 random cases of this sort (4 slower ones, on the less symmetric faces above all, had not ended, and may do worse). It changed 1 of 18 barriers by over 0.03 eV (+0.12 eV), and 3 more had a value in only one of the searches. Rearranged structures are only met by chance, and it met one over 0.1 eV below the usual search's lowest in 4 of those cases. In one its lowest site was 0.1 eV (3%) lower.", "Thicker or wider slabs of this sort weren't tried with an adatom."], "meanings": "An adsorption energy is from the clean slab and the free atom, and is negative where the atom binds. A barrier for hopping is the highest saddle on the lowest route that was found from the adatom's lowest site to a copy of it, less that site's energy. A structure counts as rearranged, and not as a site, if an atom of the slab has left its place, or if the adatom lies over 2 Å below where it would touch the slab from above (by covalent radii). Hydrogen isn't counted in that height, and at a site the hydrogens may have turned, and one may have left its atom, by up to 4.2 Å.", "doubts": ["Some of these results are doubtful; see the notes after them."], "energies_eV": {"barrier for hopping, in the easiest direction": {"r²SCAN+rVV10": 1.964, "rev-vdW-DF2": 1.8, "PBEsol": 1.534, "HSE06": 1.946}, "barrier for hopping, in any other direction": {"r²SCAN+rVV10": 1.993, "rev-vdW-DF2": 1.808, "PBEsol": 1.608, "HSE06": 2.016}, "adsorption energy": {"r²SCAN+rVV10": -2.14, "rev-vdW-DF2": -2.205, "PBEsol": -2.215, "HSE06+D3(BJ)": -2.299}, "adsorption energy in a structure with a surface bond to H opened": {"r²SCAN+rVV10": -1.47, "rev-vdW-DF2": -1.586, "PBEsol": -1.647}}, "agreement_between_methods": ["The barrier for hopping spans 0.430 eV among these 4 methods, or 24% of their mean size.", "The adsorption energy spans 0.159 eV among these 4 methods, or 7% of their mean size.", "The adsorption energy in a structure with a surface bond to H opened spans 0.177 eV among these 3 methods, or 11% of their mean size.", "In PBEsol the saddle that is given here for another direction is the lower one, so there it gives the easiest direction's barrier.", "They agree on the sign of each energy that more than one of them gives."], "rates_per_second": {"about": "At 25, 100, 250 and 400 °C, for crossing one copy of that saddle from the site that its barrier counts from, by transition-state theory with no tunnelling or recrossing. Every method takes r²SCAN+rVV10's prefactors, which treat the adatom alone, on a held slab, as a quantum harmonic oscillator. The prefactors haven't been checked against measurements, and an error of 0.1 eV in a barrier changes a rate 49-fold at 25 °C and 5.6-fold at 400 °C.", "hopping, in the easiest direction": {"prefactor": "7.6e12, 7.5e12, 7.4e12, 7.4e12 (from vibrations of 0.9, 4.2 and 4.2 THz at the site, and 0.9 and 2.4 THz across the saddle)", "r²SCAN+rVV10": "4.8e-21, 2.2e-14, 8.9e-7, 1.5e-2", "rev-vdW-DF2": "2.8e-18, 3.7e-12, 3.4e-5, 2.5e-1", "PBEsol": "8.9e-14, 1.4e-8, 1.2e-2, 2.4e1", "HSE06": "9.7e-21, 3.9e-14, 1.3e-6, 2.0e-2", "fastest_over_slowest": "1.9e7, 6.4e5, 1.4e4, 1.7e3"}, "hopping, in any other direction": {"prefactor": "4.1e12, 4.1e12, 4.0e12, 4.0e12 (from vibrations of 0.9, 4.2 and 4.2 THz at the site, and 1.4 and 2.9 THz across the saddle)", "r²SCAN+rVV10": "8.4e-22, 4.9e-15, 2.6e-7, 4.8e-3", "rev-vdW-DF2": "1.1e-18, 1.6e-12, 1.5e-5, 1.2e-1", "PBEsol": "2.7e-15, 7.8e-10, 1.3e-3, 3.7e0", "HSE06": "3.4e-22, 2.4e-15, 1.5e-7, 3.2e-3", "fastest_over_slowest": "7.9e6, 3.2e5, 8.5e3, 1.1e3"}}, "routes_in_r²SCAN+rVV10": {"barrier for hopping, in the easiest direction": "The route runs across the dimer rows. On the corrected potential the route has 9 moves, of 0.1, 2.1, 0.2, 0.2, 3.1, 0.2, 0.2, 2.1 and 0.1 Å, and advances by (5.4, -5.4) Å. A move of under 0.3 Å is the surface's own rearrangement, such as a dimer's flip.", "barrier for hopping, in any other direction": "The route runs along the dimer rows. On the corrected potential the route has 7 moves, of 0.1, 0.3, 2.8, 0.0, 2.8, 0.3 and 0.1 Å, and advances by (-2.7, -2.7) Å. A move of under 0.3 Å is the surface's own rearrangement, such as a dimer's flip."}, "sites_and_saddles_in_r²SCAN+rVV10": {"lowest site": {"nearest_neighbours_A": "2 Si at 2.57", "height_over_the_clean_slab's_outermost_atom_A": 0.48, "most_displaced_atom_of_the_slab": "H, by 1.51 Å, with its neighbours 1 Si at 1.50 Å", "adatom's_Bader_charge_e": -0.06, "adatom's_Hirshfeld_moment_muB": 0.75, "cell's_moment_muB": 1.0, "highest_filled_and_lowest_empty_level_at_the_sampled_k_points_from_the_vacuum_eV": {"r²SCAN+rVV10": [-5.26, -4.25], "HSE06+D3(BJ)": [-5.49, -4.03]}, "atoms_around_the_adatom_A": "Sb 0.00 0.00 0.00; Si 1.32 -1.33 -1.75; Si -1.33 1.32 -1.75; H -2.24 2.23 -0.99; H 2.23 -2.24 -0.99; Si 2.67 0.04 -3.10; Si 0.04 2.67 -3.10; Si -2.68 -0.06 -3.10; Si -0.06 -2.68 -3.10"}, "saddle of the hop in the easiest direction": {"energy_over_the_lowest_site_eV": 1.964, "nearest_neighbours_A": "2 H at 2.20, 2 Si at 2.96", "height_over_the_clean_slab's_outermost_atom_A": -0.04, "most_displaced_atom_of_the_slab": "H, by 0.11 Å", "adatom's_Bader_charge_e": 0.09, "adatom's_Hirshfeld_moment_muB": 0.79, "cell's_moment_muB": 1.0, "highest_filled_and_lowest_empty_level_at_the_sampled_k_points_from_the_vacuum_eV": {"r²SCAN+rVV10": [-4.7, -4.1], "HSE06+D3(BJ)": [-4.87, -3.89]}, "adatom's_rough_share_of_the_motion_along_the_path": 0.81, "atoms_around_the_adatom_A": "Sb 0.00 0.00 0.00; H -1.55 1.56 0.10; H 1.56 -1.55 0.10; Si 1.85 -1.83 -1.41; Si -1.84 1.85 -1.41; Si 0.07 -2.80 -2.58; Si -2.80 0.07 -2.59; Si 2.81 -0.06 -2.58; Si -0.06 2.81 -2.59"}, "saddle of the hop in another direction": {"energy_over_the_lowest_site_eV": 1.993, "nearest_neighbours_A": "1 H at 2.13, 1 H at 2.65, 1 Si at 2.76, 1 Si at 3.00, 1 Si at 3.15", "height_over_the_clean_slab's_outermost_atom_A": -0.48, "most_displaced_atom_of_the_slab": "H, by 0.18 Å", "adatom's_Hirshfeld_moment_muB": 0.55, "cell's_moment_muB": 1.0, "highest_filled_and_lowest_empty_level_at_the_sampled_k_points_from_the_vacuum_eV": {"r²SCAN+rVV10": [-4.63, -3.98], "HSE06+D3(BJ)": [-4.82, -3.8]}, "adatom's_rough_share_of_the_motion_along_the_path": 0.77, "atoms_around_the_adatom_A": "Sb 0.00 0.00 0.00; H -1.82 0.99 0.47; H 1.28 -2.26 0.52; Si -2.26 1.20 -1.02; Si -0.34 2.14 -2.07; Si 1.57 -2.56 -0.92; Si 2.47 -0.71 -2.09; Si 1.05 0.71 -3.38; H 0.93 3.63 0.51; Si -3.16 -0.59 -2.18; H 3.92 0.59 0.51; Si -0.24 -3.43 -2.13; Si 0.53 3.97 -0.88"}, "other site 1": {"energy_over_the_lowest_site_eV": 1.913, "nearest_neighbours_A": "1 H at 3.05, 2 H at 3.07, 1 H at 3.09, 1 Si at 4.01, 2 Si at 4.02, 2 Si at 4.03, 1 Si at 4.04", "height_over_the_clean_slab's_outermost_atom_A": 0.91, "most_displaced_atom_of_the_slab": "H, by 0.09 Å", "adatom's_Bader_charge_e": 0.05, "adatom's_Hirshfeld_moment_muB": 2.55, "cell's_moment_muB": 3.0, "highest_filled_and_lowest_empty_level_at_the_sampled_k_points_from_the_vacuum_eV": {"r²SCAN+rVV10": [-5.27, -3.61]}, "atoms_around_the_adatom_A": "Sb 0.00 0.00 0.00; H -2.91 0.13 -0.90; H 0.14 -2.93 -0.90; H -0.12 2.94 -0.90; H 2.95 -0.13 -0.90; Si -3.24 0.52 -2.30; Si -0.50 3.26 -2.30; Si 0.53 -3.25 -2.30; Si -1.42 1.44 -3.49; Si 3.27 -0.51 -2.30; Si 1.45 -1.43 -3.49"}, "structure with a surface bond to H opened": {"found": "Apart from the search, by a relaxation that began with the atom inside such a bond. Here one Si–H bond has gone from 1.49 to 3.11 Å, with that H 1.72 Å from the adatom. Any other method relaxed this structure.", "nearest_neighbours_A": "1 H at 1.72, 1 Si at 2.57", "height_over_the_clean_slab's_outermost_atom_A": 0.95, "most_displaced_atom_of_the_slab": "H, by 1.96 Å, with its neighbours 1 Sb at 1.72 Å", "adatom's_Hirshfeld_moment_muB": 0.83, "atoms_around_the_adatom_A": "Sb 0.00 0.00 0.00; H 1.56 0.59 0.40; Si 0.81 -0.68 -2.34; H -2.53 2.68 -0.94; H -2.26 -3.02 -0.95; Si -0.95 -1.62 -3.58; H 3.17 2.42 -0.95; H 2.90 -2.76 -0.95; Si 1.76 1.10 -3.57; Si 2.53 -2.39 -2.34"}}, "clean_surface": {"band_edges_on_a_Γ_centred_2x2_mesh_from_the_vacuum_eV": {"r²SCAN+rVV10": [-5.19, -3.77], "HSE06+D3(BJ)": [-5.43, -3.59]}, "the_same_at_the_k_points_of_the_adatom's_runs,_which_can_miss_the_edges": {"r²SCAN+rVV10": [-5.24, -3.56], "HSE06+D3(BJ)": [-5.49, -3.37]}}, "free_atom": {"moment_muB": {"r²SCAN+rVV10": 3.0, "rev-vdW-DF2": 3.0, "PBEsol": 3.0, "HSE06+D3(BJ)": 3.0}}, "notes_on_the_results": {"doubts": ["The search's lowest site opens no bond of the surface's caps. A separate start, with the atom inside one of the surface's bonds to H, ended with one Si–H bond open, 0.67 eV higher in r²SCAN+rVV10. That is only a local minimum, and other such structures, which can be far lower, weren't sought.", "The search in r²SCAN+rVV10 ended with a site or path that DFT hadn't converged and that might change a barrier.", "r²SCAN+rVV10 converged on a lower saddle than the one given, which the search's last paths don't include, so it may have missed a lower route."]}, "run_times": ["r²SCAN+rVV10 relaxation of a clean slab (80 atoms): 49 s on 16 vCPUs (AMD EPYC).", "search for sites and paths on the learned potential PET-MAD-S v1.6.0 (81 atoms): 411 s on 8 vCPUs (AMD EPYC).", "r²SCAN+rVV10 single points that steer the search in the DFT code, 54 runs (81 atoms): 10 to 27 s each on one H100.", "search for sites and paths on the learned potential PET-OMat-S v1.0.0, corrected to the DFT points so far (81 atoms): 1,865 s on 8 vCPUs (AMD EPYC).", "search for sites and paths on the learned potential PET-OMat-S v1.0.0, corrected to the DFT points so far, 12 runs (81 atoms): 2,071 to 6,635 s each on 16 vCPUs (AMD EPYC, Intel Xeon).", "r²SCAN+rVV10 points that settle a minimum, and its search for lower states, in the DFT code, 3 runs (81 atoms): 31 to 50 s each on one H100.", "r²SCAN+rVV10 points that settle a saddle, and its search for lower states, in the DFT code, 8 runs (81 atoms): 38 to 83 s each on one H100.", "search for sites between the caps, on the learned potential PET-MAD-S v1.6.0 (81 atoms): 112 s on 16 vCPUs (AMD EPYC).", "search for sites between the caps, on the learned potential PET-OMat-S v1.0.0 (81 atoms): 76 s on 16 vCPUs (AMD EPYC).", "r²SCAN+rVV10 single point of a clean slab, with the search for lower states, in the DFT code (80 atoms): 44 s on 16 vCPUs (AMD EPYC).", "r²SCAN+rVV10 states of a free atom in the DFT code (1 atoms): 122 s on 8 vCPUs (AMD EPYC).", "r²SCAN+rVV10 single point of a clean slab, for its band edges, in the DFT code (80 atoms): 6 s on one H200.", "rev-vdW-DF2 relaxation of a clean slab, 2 runs (80 atoms): 25 to 51 s each on 16 vCPUs (AMD EPYC).", "rev-vdW-DF2 points that settle a minimum, and its search for lower states, in the DFT code, 2 runs (81 atoms): 26 to 51 s each on one H100.", "PBEsol relaxation of a clean slab, 2 runs (80 atoms): 16 to 35 s each on 16 vCPUs (AMD EPYC).", "PBEsol points that settle a minimum, and its search for lower states, in the DFT code, 2 runs (81 atoms): 22 to 25 s each on one H100.", "r²SCAN+rVV10 single points for the adatom's vibrations in the DFT code, 3 runs (81 atoms): 19 to 21 s each on one H100.", "rev-vdW-DF2 single point of a clean slab, with the search for lower states, in the DFT code (80 atoms): 38 s on 16 vCPUs (AMD EPYC).", "rev-vdW-DF2 states of a free atom in the DFT code (1 atoms): 109 s on 8 vCPUs (Intel Xeon).", "rev-vdW-DF2 points that settle a saddle, and its search for lower states, in the DFT code, 2 runs (81 atoms): 33 to 45 s each on one H100.", "PBEsol single point of a clean slab, with the search for lower states, in the DFT code (80 atoms): 31 s on 16 vCPUs (AMD EPYC).", "PBEsol states of a free atom in the DFT code (1 atoms): 46 s on 8 vCPUs (Intel Xeon).", "PBEsol points that settle a saddle, and its search for lower states, in the DFT code, 2 runs (81 atoms): 36 s each on one H100.", "HSE06+D3(BJ) single point of a clean slab, with the search for lower states, in the DFT code (80 atoms): 23 s on one H200.", "HSE06+D3(BJ) states of a free atom in the DFT code (1 atoms): 38 s on 8 vCPUs (Intel Xeon).", "HSE06+D3(BJ) single point of a clean slab, for its band edges, in the DFT code (80 atoms): 9 s on one H200.", "HSE06+D3(BJ) single points, with the search for lower states, in the DFT code (81 atoms): 62 s on one H100."]}